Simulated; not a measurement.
{"formula": "C2H5CdN3O5S", "space_group": "P-1", "property": "refractive index and optical absorption", "method": {"name": "r²SCAN+rVV10 by independent particles, moved to HSE06's gap, without excitons, local fields, phonons or spin–orbit coupling", "program": "dft", "known_error": "In our tests on 54 crystals with direct gaps over 1.2 eV, it missed the refractive index measured below the gap by 3% on average, while Abbe numbers were about a quarter too high, and absorption near the edge was often only half the measured."}, "notes": ["Local fields, which are strong in a molecule or a molecular ion, would lower the index most along its bonds, and can halve the birefringence, though they hardly changed a carbonate's.", "The onsets share the error of HSE06's gap. In our tests on 19 crystals other than halides to which it gave over 6 eV, HSE06 missed the measured gap, mostly an edge of absorption, by 0.65 eV on average, and was usually too narrow.", "Coordinates of k are in the reciprocal axes of the conventional cell.", "The remaining notes are on the crystal's structure and ground state.", "The gap in r²SCAN+rVV10 is typically 20 to 30% too narrow, by our tests."], "values": {"refractive_index_at_long_wavelengths": 1.6, "electronic_permittivity": 2.57, "refractive_index_at_589_nm": 1.62, "refractive_index_at_589_nm_by_polarisation": {"at 52° from c": 1.52, "at 40° from a": 1.65, "at 50° from c": 1.68}, "birefringence_at_long_wavelengths": 0.149, "birefringence_at_589_nm": 0.157, "abbe_number": 58, "onset_of_direct_absorption_at_1_per_μm_eV": 6.45, "onset_above_band_gap_eV": 0.05, "onset_of_direct_absorption_at_10_per_μm_eV": 7.31, "direct_absorption_at_589_nm_per_μm": 0, "efficiency_of_an_ideal_solar_cell_0.5_μm_thick_by_direct_absorption_percent": 0.0}, "structure": {"cell": {"a": 5.517, "b": 7.774, "c": 9.347, "alpha": 77.82, "beta": 72.68, "gamma": 86.57}, "sites": [["Cd", "1a", 0, 0, 0], ["Cd", "1h", 0.5, 0.5, 0.5], ["C", "2i", 0.0034, 0.5663, 0.7706], ["C", "2i", 0.2958, 0.7301, 0.773], ["O", "2i", 0.2233, 0.2657, 0.5339], ["O", "2i", 0.2565, 0.9476, 0.1593], ["O", "2i", 0.2935, 0.6954, 0.3517], ["O", "2i", 0.3324, 0.137, 0.8034], ["O", "2i", 0.4615, 0.6811, 0.0841], ["N", "2i", 0.0889, 0.3419, 0.1208], ["N", "2i", 0.0951, 0.7629, 0.8824], ["N", "2i", 0.2468, 0.6084, 0.7011], ["H", "2i", 0.0379, 0.2763, 0.5642], ["H", "2i", 0.1065, 0.5262, 0.2558], ["H", "2i", 0.2704, 0.3395, 0.044], ["H", "2i", 0.2574, 0.1924, 0.6247], ["H", "2i", 0.4762, 0.7953, 0.7444], ["S", "2i", 0.4203, 0.7976, 0.1941]], "relaxed_in": "r²SCAN+rVV10", "starting_structure": "a measured one from the Crystallography Open Database"}, "ground_state": {"method": "r²SCAN+rVV10", "program": "dft", "energy_above_hull_meV_per_atom": 146, "magnetic_order": "none"}, "notes_on_the_results": {"notes": ["Every transition is moved up by 1.29 eV, which makes the least direct gap 6.44 eV, as in HSE06. The band gap in HSE06 is 6.40 eV, and without phonons nothing is absorbed between the two.", "The transition across r²SCAN+rVV10's least direct gap, at the zone-boundary point k = (0, 0.5, 0.5), is weak: its Kane energy 2|p|²/m is 0.19 eV, as a mean over polarisations. The first transition at that point whose mean Kane energy is 1 eV or more lies 1.08 eV higher.", "Some polarisation reaches 1 per μm at 6.44 eV, and at 6.58 eV all of them do, a spread of 0.14 eV. The first polarisation lies at 48° from c and the last at 37° from a, 83° apart.", "Up to 13 eV, the mean ε₂, smoothed, has 5 peaks, of which the lowest in energy and the most prominent are 0.40 at 6.7 eV, 2.9 at 7.5 eV, 2.6 at 8.3 eV and 2.3 at 11.7 eV."]}, "run_times": {"this_property": ["HSE06 single point with band energies (34 atoms, 16 k-points, bands at 5 k-points): 29 s on 16 vCPUs (AMD EPYC).", "r²SCAN+rVV10 single point with independent-particle optics, 2 runs (34 atoms, 54 k-points): 18 s (1 k-point for the optics, 58 empty bands) and 5.0 min (88 empty bands) on 16 vCPUs (AMD EPYC).", "Together these used 93 vCPU-minutes."]}}